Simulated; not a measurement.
{"formula": "CaPdIn4", "space_group": "Cmcm", "property": "Bader charges", "method": {"name": "r²SCAN, with Bader's analysis of the density", "program": "our DFT code", "known_error": "In our tests on over 100 crystals, our DFT code's and VASP's mean charges of an element differed by 0.01 e in the median, and by about 0.3 e at most, in perchlorates, where our DFT code's match a calculation with all the electrons."}, "notes": ["Sites are numbered by element in the order of the structure's list, and are given only where an element's atoms differ by 0.05 e or more.", "A Bader charge is not an oxidation state: in a salt it's usually smaller, and in an alloy it also counts how the atoms share the space.", "Our own script averages the atoms' charges, and gives any maximum of the density on a bond between two like atoms of a non-metal or metalloid to those atoms.", "Electrons between the atoms, as in an electride, count as an atom's unless the density has a maximum there."], "values": {"mean_charges_e": {"Ca": 1.38, "Pd": -1.06, "In": -0.08}, "charges_of_unlike_sites_e": {"In1": -0.31, "In2": -0.1, "In3": 0.04}, "mean_basin_volumes_Å3": {"Ca": 15.3, "Pd": 22.9, "In": 25.9}}, "structure": {"cell": {"a": 4.475, "b": 16.714, "c": 7.578}, "sites": [["Ca", "4c", 0, 0.3725, 0.25], ["Pd", "4c", 0, 0.7267, 0.25], ["In", "4a", 0, 0, 0], ["In", "4c", 0, 0.5656, 0.25], ["In", "8f", 0, 0.1828, 0.0494]], "relaxed_in": "r²SCAN", "starting_structure": "a calculated one from the Materials Project"}, "ground_state": {"method": "r²SCAN", "program": "our DFT code", "energy_above_hull_meV_per_atom": 11, "magnetic_order": "none"}, "run_times": {"this_property": ["Our DFT code, r²SCAN single point with Bader charges (12 atoms, 360 k-points): 19 s on 16 vCPUs (AMD EPYC)."]}}